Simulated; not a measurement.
{"formula": "Ag4Co2F9", "space_group": "C2/c", "property": "relaxed structure and formation energy", "method": {"name": "r²SCAN+U (U = 2.3 eV on Co)", "program": "dft", "known_error": "On oxides and halides with a U in our tests, it missed measured formation enthalpies by 0.03 eV per atom and volumes by 1% on average. Its competing phases and elements may have used any of our builds. Put on one zero, their energies agreed within 0.13 meV per atom in nine of ten, but about one magnetic run in fifty ended in another state."}, "notes": ["DFT took every step of the relaxation. No distortion of lower symmetry was looked for, except any that an order of spins or orbitals brings, so the crystal may be unstable against one.", "The hull is built from a list of measured and predicted phases of these elements, in the same method. Most of those were relaxed by a learned potential and then loosely by DFT, which in a few left the potential's cell as it was.", "The energies of the metals with a U, and of O₂, F₂ and Cl₂, each have a shift that is fitted to measured formation enthalpies.", "In our tests on fluorides of Cr and Co, the method favoured the metal's higher valence by about 0.2 eV per metal atom, which bears on the energy above the hull.", "The states at the Fermi level are averaged over about 0.1 eV.", "A label such as Ag1 counts that element's sites, in the structure's order.", "The formation energy is relative to fcc Ag, Co's fitted energy and F₂'s fitted energy.", "Our list of phases has no other structure of this formula, so none was compared.", "r²SCAN+U can choose the wrong magnetic order, or give one to a crystal that really has none."], "caution": "Some of these results are doubtful; see the notes after them.", "values": {"formation_energy_eV_per_atom": -1.636, "energy_above_hull_meV_per_atom": 56, "band_gap_eV": 0.0, "states_at_fermi_level_per_eV_per_atom": 0.41, "unenhanced_sommerfeld_coefficient_mJ_per_K2_per_mol_of_atoms": 0.97, "density_g_per_cm3": 5.64, "volume_Å3_per_atom": 14.13, "magnetic_order": "ferromagnetic", "kind_of_order_is_decided_in_this_method": false, "net_moment_μB_per_formula_unit": 7.0, "dimensions_of_bonding": 3, "is_polar": false, "nearest_neighbours_Å": {"Co–F": 1.95, "Ag–F": 2.3}, "neighbours": {"Ag1 and Ag2": "6 F at 2.30 to 2.68 Å and 1 Ag at 3.08 Å", "Co": "6 F (3 at 1.95, 2 at 2.09 and 1 at 2.10 Å) [CoF₆ octahedron, angles 74 to 106°]", "F1 and F3": "2 Co at 2.09 to 2.10 Å and 2 Ag at 2.30 to 2.37 Å", "F2, F4 and F5": "1 Co at 1.95 Å and 3 Ag at 2.32 to 2.68 Å"}, "shortest_distances_of_other_pairs_Å": {"Co–Co": 2.95, "Ag–Co": 3.42}, "lowest_mixture_of_other_formulas": [{"formula": "Ag3CoF6", "space_group": "P2_1/c", "share_of_atoms": 0.667, "formation_energy_eV_per_atom": -1.594, "structure_is_from": "Alexandria"}, {"formula": "AgCoF3", "space_group": "C2/c", "share_of_atoms": 0.333, "formation_energy_eV_per_atom": -1.889, "structure_is_from": "our own calculations"}], "energy_above_that_mixture_meV_per_atom": 56}, "structure": {"cell": {"a": 10.217, "b": 5.782, "c": 14.356, "beta": 91.43}, "sites": [["Ag", "8f", 0.167, 0.0259, 0.1966], ["Ag", "8f", 0.1741, 0.0024, 0.4823], ["Co", "8f", 0, 0.4737, 0.8526], ["F", "4e", 0, 0.2689, 0.25], ["F", "8f", 0.0103, 0.1836, 0.5793], ["F", "8f", 0.1239, 0.3385, 0.7531], ["F", "8f", 0.1486, 0.3593, 0.0974], ["F", "8f", 0.1572, 0.386, 0.4082]], "relaxed_in": "r²SCAN+U (U = 2.3 eV on Co)", "before_relaxation": {"source": "a calculated one from the Alexandria database", "space_group": "P-1", "cell": {"a": 5.868, "b": 5.918, "c": 15.032, "alpha": 93.29, "beta": 90.56, "gamma": 119.6}, "sites": [["Ag", "2i", 0.1608, 0.3215, 0.1892], ["Ag", "2i", 0.1613, 0.3516, 0.4808], ["Ag", "2i", 0.1616, 0.33, 0.6896], ["Ag", "2i", 0.1986, 0.3547, 0.9806], ["Co", "2i", 0.4901, 0.996, 0.6511], ["Co", "2i", 0.4981, 0.9863, 0.1515], ["F", "2i", 0.2048, 0.9974, 0.9116], ["F", "2i", 0.2077, 0.6798, 0.0857], ["F", "2i", 0.209, 0.7174, 0.3989], ["F", "2i", 0.2103, 0.0128, 0.5857], ["F", "2i", 0.2374, 0.7545, 0.7436], ["F", "2i", 0.2509, 0.9946, 0.2497], ["F", "2i", 0.4718, 0.687, 0.588], ["F", "2i", 0.4846, 0.2765, 0.1018], ["F", "2i", 0.4907, 0.2582, 0.755]]}}, "notes_on_the_results": {"notes": ["Another state ties with parallel spins, which are shown by convention.", "The crystal's relaxation began in space group P-1 with 30 atoms in the primitive cell, and ended within 0.03 Å of the higher symmetry of space group C2/c.", "Through its 6 F, Ag1 shares a face with 1 Ag, edges with 3 Co, and corners with 6 Ag (Ag–F–Ag 103 to 122°) and 3 Co. Through its 6 F, Ag2 shares a face with 1 Ag, edges with 3 Ag, and corners with 3 Ag (Ag–F–Ag 120 to 122°) and 6 Co. Through its 6 F, Co shares a face with 1 Co, edges with 3 Ag, and corners with 9 Ag.", "Started from a learned potential's guess instead, DFT ends with 24 of the 30 atoms over 0.15 Å from the places that are given, by up to 0.66 Å for Ag, in a cell that is strained by up to 12%, and with other spins. That is 47 meV lower for all 30 atoms together, though on another k-mesh.", "The magnetic order is undecided, since the lowest states are too close to rank with confidence.", "Occupations of the d shells' natural orbitals, out of 1 for each spin, with U = 2.3 eV on Co: Co, majority 1.00 × 5 and minority 1.00, 0.80, 0.12, 0.11, 0.05.", "The electrons with a U may settle in several states, and this is the lowest that a search found in this cell.", "Any gap is under 0.05 eV. Its Fermi level lies about 0.2 eV below a gap of about 1.6 eV, with 2 holes between them for every 30 atoms.", "The crystal comes out as a metal with its U, which suits insulators: a U favours moments, and an order of charges or orbitals that would open a gap can be missed."]}, "run_times": {"relaxation_and_ground_state": ["The learned potential PET-OMat, first guess at the structure, which DFT may not use (30 atoms): 9 s on 4 vCPUs (Intel Xeon).", "r²SCAN+U single point, 77 runs: from 11 s (60 atoms, 8 k-points, spin-polarised, light settings) to 7.3 min (60 atoms, 108 k-points, spin-polarised) on 16 vCPUs, summing to 70 min.", "r²SCAN+U search for the lowest filling of the orbitals, 3 runs (30 atoms, 9 k-points, spin-polarised, light settings): 2.7 to 33 min each on 4 vCPUs (Intel Xeon), summing to 67 min.", "r²SCAN+U search for the lowest filling of the orbitals, 3 runs (60 atoms, 4 k-points, spin-polarised, light settings): 2.1 to 27 min each on 16 vCPUs, summing to 45 min.", "r²SCAN+U relaxation, 19 runs: from 31 s (30 atoms, 112 k-points, 4 steps) to 14 min (60 atoms, 48 k-points, spin-polarised, 13 steps) on 16 vCPUs, summing to 96 min.", "r²SCAN+U single point with band energies, 3 runs (30 atoms, 270 k-points, spin-polarised): from 3.6 min (bands at 22 k-points) to 5.4 min (bands at 149 k-points) on 16 vCPUs (Intel Xeon), summing to 13 min.", "Together these used 64 vCPU-hours."]}}